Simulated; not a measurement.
{"material": "amorphous SiO₂/largely crystalline HfO₂ with an oxide layer of Hg, at 3.6×10¹⁴ cations/cm²", "family": "thinner and thicker dipole layers between amorphous silica and largely crystalline hafnia", "design": {"dopant": "Hg", "codopant": null, "share": 50, "cations": 4}, "added_cations_1e14_per_cm2": {"Hg": 3.63}, "method": "Learned potentials made this structure. NEP89 quenched the two films, and PET-MAD relaxed them, and then, with every mass set to 25 u, melted the middle of the stack at 5000 K, held it at 3200 K for 4.5 ps, cooled it to 1400 K in 9 ps and then to 100 K, and relaxed it. r²SCAN at 500 eV (PAW, Γ point, dipole correction) then relaxed it for up to 12 steps, towards 0.12 eV/Å. Atoms tagged 0 stayed where the potentials put them, and those tagged 2 moved as one body. The undoped stacks' and crystalline oxides' values were calculated beforehand in the DFT code, with the same PAW files. A threshold shift is the vacuum step of a blank, which is the same stack with a layer of HfO₂, less this stack's. The blank's layer has as many cations as this one. What HSE06 adds to the blank is taken from a blank with eight. No cell was tested for whether bonds still join the silica to the hafnia.", "check_against_measurements": "At this dose the method failed its check. With La, Al and Y, mean shifts from the blank were 0.165 V off, where predicting no shift gives 0.166, though the three came out in the measured order. From the stack with no layer, which wasn't the check's zero, they were 0.05 V off. The measured values were interpolated or scaled from other doses, and the other elements and quantities are unchecked at this one. No measured shift was compared for Hg.", "limits": "There is no silicon channel, gate metal or fixed charge, and the layer was put at the interface by hand. The potentials have no explicit long-range electrostatics. PET-MAD's energies favour large dipoles more than r²SCAN's do, so it probably exaggerates differences between layers. The slab's free faces can set its gap. The melt's height is fixed by an assumed volume for each oxide, which the added thickness mostly repeats.", "note": "This is one small glass. Its step scatters from glass to glass by 0.6 to 1.2 V, depending on the layer, so only the mean of many is a prediction. A state's shares are as the DFT code divides it among the atoms, and another division would give other shares.", "zero_of_the_shifts": "The blank only adds HfO₂ to HfO₂, which should shift nothing, yet its vacuum step lies 0.21 ± 0.05 V from that of the stack with no layer, for an unknown cause. So the zero of these shifts is unsure by about that much, and those from the blank were mostly more negative than the measured ones.", "threshold_shift_of_all_cells_V": {"mean": -0.625, "standard_error": 0.087, "cells": 96, "mean_from_the_stack_with_no_layer": -0.365}, "r2SCAN": {"vacuum_step_hafnia_less_silica_eV": 0.082, "slab_gap_eV": 1.323, "highest_filled_state_shares": {"O": 0.88, "Si": 0.0, "Hf": 0.04, "Hg": 0.08}, "lowest_empty_state_shares": {"O": 0.51, "Si": 0.02, "Hf": 0.02, "Hg": 0.45}, "threshold_shift_V": -2.001, "largest_force_left_eV_per_angstrom": 0.229, "dopants": {"Hg": {"effective_coordination_number": 3.24, "oxygen_bond_angstrom": 2.225, "share_of_its_oxygens_on_Si": 0.29, "share_of_its_oxygens_on_Hf": 0.71}}, "Si_O_Si_bridges": 46, "oxygens_on_one_Si": 4, "O_O_bonds": 0}, "structure_from_the_learned_potentials": {"cell_angstrom": [10.5, 10.5, 28.0], "elements": "O O O O O O O O Si O Si O O O Si O Si O O Si O Si O O Si Si Si O O O Si O O O Si O Si O O O Si O O O O O O O O Si Si Si Si O Si O O O O Si O O Si O Si O Si O O O Si Si Hf O O Hf Hf O O O O Hf O O O O O Hf O Hf O O O O Hf O O Hf O Hf O Hf O O O O O O Hf O O O O Hf Hf Hf O Hf O O Hf O O O Hf O Hf O O O Hf Hf O O Hf O Hf O O O Hf O Hf O Hg O O Hg Hg O O Hg", "tags": "00101010110110110010100000011110010101010110100010100010111100111010101121212222121221211112112121121212221122221211212211212212212211211112121111111111", "positions_angstrom": [[5.346, 7.885, 5.582], [6.791, 5.822, 5.983], [7.346, 2.088, 10.396], [0.037, 2.566, 6.798], [6.538, 6.495, 12.119], [3.437, 4.273, 8.217], [8.849, 5.028, 12.292], [1.665, 0.792, 5.83], [3.727, 9.04, 11.302], [9.788, 1.731, 9.43], [1.586, 2.216, 6.592], [7.397, 5.233, 10.029], [2.405, 8.24, 11.773], [2.336, 8.826, 7.328], [8.251, 1.079, 9.47], [1.593, 3.323, 9.862], [7.77, 0.373, 6.431], [4.191, 5.452, 5.958], [6.41, 3.939, 12.008], [1.474, 7.513, 7.805], [5.391, 1.58, 12.112], [8.383, 5.905, 6.252], [7.542, 0.557, 8.026], [5.347, 9.317, 7.778], [9.937, 8.491, 6.042], [5.214, 8.133, 8.893], [2.143, 9.734, 5.967], [1.024, 4.468, 13.079], [4.092, 6.178, 16.78], [3.937, 8.51, 9.781], [1.395, 2.921, 12.776], [5.153, 6.782, 7.978], [8.458, 3.424, 8.117], [2.909, 2.619, 12.276], [2.932, 2.97, 9.032], [3.395, 0.124, 11.369], [5.375, 6.476, 6.381], [7.926, 8.621, 12.139], [8.534, 5.994, 7.877], [0.472, 6.469, 11.688], [9.028, 3.075, 6.619], [7.812, 2.058, 13.129], [9.837, 4.407, 9.868], [8.937, 9.77, 6.132], [10.432, 8.876, 11.0], [9.098, 7.178, 5.505], [3.725, 9.862, 5.526], [1.899, 6.135, 7.025], [8.414, 10.263, 10.355], [8.52, 4.809, 8.988], [6.543, 8.048, 11.565], [2.922, 4.879, 6.786], [5.168, 9.394, 6.15], [10.449, 7.977, 7.496], [9.152, 9.643, 11.67], [0.84, 8.941, 5.263], [6.46, 8.052, 9.933], [0.163, 2.532, 11.747], [9.617, 0.072, 12.858], [0.044, 2.968, 10.174], [6.382, 10.398, 5.717], [2.355, 1.893, 7.978], [1.069, 7.749, 10.946], [4.049, 2.32, 9.975], [6.805, 2.35, 11.945], [8.192, 1.866, 5.923], [3.935, 1.649, 11.462], [2.261, 3.598, 5.994], [1.499, 7.331, 9.419], [8.988, 4.465, 5.768], [10.31, 5.588, 12.864], [7.371, 5.169, 11.649], [3.864, 2.364, 22.312], [3.683, 1.419, 17.518], [2.574, 4.117, 22.682], [5.393, 7.578, 17.613], [1.198, 4.116, 21.212], [0.076, 9.366, 20.915], [7.856, 5.859, 20.721], [7.85, 9.361, 20.721], [9.345, 0.758, 15.787], [3.86, 9.364, 22.313], [6.273, 2.436, 16.981], [5.329, 5.865, 20.914], [5.014, 7.614, 22.733], [6.645, 4.131, 19.156], [2.602, 9.364, 20.729], [2.773, 1.562, 15.598], [4.234, 7.221, 19.088], [10.432, 4.284, 16.895], [1.188, 1.959, 14.06], [7.82, 7.613, 22.674], [5.125, 8.693, 12.095], [1.186, 2.486, 16.987], [1.197, 7.617, 21.214], [3.662, 3.432, 15.53], [2.569, 0.614, 22.684], [5.096, 4.225, 16.64], [1.413, 7.399, 19.092], [3.866, 5.864, 22.31], [9.027, 3.75, 18.284], [6.449, 4.116, 21.207], [6.469, 0.588, 19.025], [10.261, 7.617, 22.737], [5.016, 4.115, 22.734], [2.572, 7.617, 22.685], [6.166, 4.787, 14.882], [1.332, 4.227, 19.077], [9.109, 9.364, 22.305], [2.606, 5.868, 20.728], [0.078, 2.366, 20.916], [5.325, 9.366, 20.917], [4.493, 0.693, 15.156], [9.11, 2.365, 22.305], [5.363, 0.422, 16.89], [9.503, 1.693, 14.163], [5.012, 0.616, 22.736], [2.434, 2.528, 18.636], [7.819, 0.617, 22.67], [10.259, 0.615, 22.734], [0.088, 0.375, 17.33], [1.503, 5.562, 16.807], [7.822, 4.118, 22.683], [7.054, 7.623, 19.021], [6.442, 0.616, 21.204], [7.852, 2.373, 20.722], [8.015, 9.534, 18.555], [0.081, 5.867, 20.921], [10.263, 4.114, 22.736], [9.776, 9.133, 17.822], [1.195, 0.616, 21.212], [9.11, 5.863, 22.308], [9.287, 5.963, 17.143], [6.521, 5.83, 17.218], [6.444, 7.616, 21.204], [6.76, 9.336, 16.992], [2.746, 5.883, 18.508], [1.319, 0.765, 19.058], [8.948, 0.932, 18.51], [2.604, 2.362, 20.73], [7.955, 5.657, 18.554], [5.326, 2.366, 20.916], [7.556, 2.379, 18.582], [9.66, 3.514, 15.221], [8.083, 5.577, 14.977], [1.694, 10.437, 16.2], [4.266, 9.255, 17.236], [4.581, 5.702, 13.619], [2.399, 6.025, 14.953], [3.842, 4.056, 18.347], [9.989, 6.32, 14.24], [2.353, 9.05, 18.177]]}, "structure_after_r2SCAN": {"cell_angstrom": [10.5, 10.5, 28.0], "elements": "O O O O O O O O Si O Si O O O Si O Si O O Si O Si O O Si Si Si O O O Si O O O Si O Si O O O Si O O O O O O O O Si Si Si Si O Si O O O O Si O O Si O Si O Si O O O Si Si Hf O O Hf Hf O O O O Hf O O O O O Hf O Hf O O O O Hf O O Hf O Hf O Hf O O O O O O Hf O O O O Hf Hf Hf O Hf O O Hf O O O Hf O Hf O O O Hf Hf O O Hf O Hf O O O Hf O Hf O Hg O O Hg Hg O O Hg", "tags": "00101010110110110010100000011110010101010110100010100010111100111010101121212222121221211112112121121212221122221211212211212212212211211112121111111111", "positions_angstrom": [[5.346, 7.885, 5.582], [6.791, 5.822, 5.983], [7.256, 1.915, 10.376], [0.037, 2.566, 6.798], [6.502, 6.388, 12.112], [3.437, 4.273, 8.217], [8.795, 4.852, 12.215], [1.665, 0.792, 5.83], [3.628, 8.919, 11.271], [9.753, 1.732, 9.422], [1.586, 2.216, 6.592], [7.354, 5.138, 10.012], [2.308, 8.125, 11.738], [2.336, 8.826, 7.328], [8.261, 0.995, 9.465], [1.585, 3.299, 9.862], [7.77, 0.373, 6.431], [4.191, 5.452, 5.958], [6.39, 3.789, 11.989], [1.474, 7.513, 7.805], [5.252, 1.515, 12.141], [8.383, 5.905, 6.252], [7.542, 0.557, 8.026], [5.347, 9.317, 7.778], [9.937, 8.491, 6.042], [5.214, 8.133, 8.893], [2.143, 9.734, 5.967], [0.914, 4.253, 13.305], [3.471, 5.508, 16.542], [3.886, 8.45, 9.74], [1.2, 2.684, 12.854], [5.153, 6.782, 7.978], [8.458, 3.424, 8.117], [2.769, 2.462, 12.355], [2.932, 2.97, 9.032], [3.281, 0.016, 11.31], [5.375, 6.476, 6.381], [7.763, 8.624, 12.164], [8.534, 5.994, 7.877], [0.539, 6.223, 11.826], [9.028, 3.075, 6.619], [7.667, 1.762, 13.087], [9.862, 4.433, 9.831], [8.937, 9.77, 6.132], [10.24, 8.503, 11.021], [9.098, 7.178, 5.505], [3.725, 9.862, 5.526], [1.899, 6.135, 7.025], [8.5, 10.15, 10.278], [8.52, 4.809, 8.988], [6.432, 7.94, 11.599], [2.922, 4.879, 6.786], [5.168, 9.394, 6.15], [10.449, 7.977, 7.496], [9.079, 9.464, 11.635], [0.84, 8.941, 5.263], [6.418, 8.014, 9.963], [0.073, 2.525, 11.709], [9.637, -0.116, 12.787], [0.026, 2.974, 10.137], [6.382, 10.398, 5.717], [2.355, 1.893, 7.978], [0.995, 7.52, 10.967], [3.993, 2.299, 10.027], [6.728, 2.182, 11.9], [8.192, 1.866, 5.923], [3.811, 1.523, 11.446], [2.261, 3.598, 5.994], [1.44, 7.21, 9.417], [8.988, 4.465, 5.768], [10.167, 5.422, 12.932], [7.299, 5.071, 11.629], [3.093, 1.56, 22.341], [3.08, 0.751, 17.55], [1.804, 3.313, 22.711], [4.732, 6.872, 17.563], [0.427, 3.312, 21.242], [-0.695, 8.562, 20.945], [7.085, 5.055, 20.751], [7.08, 8.557, 20.75], [8.768, 0.246, 15.755], [3.09, 8.56, 22.342], [5.681, 1.628, 17.025], [4.558, 5.061, 20.944], [4.244, 6.81, 22.763], [5.851, 3.317, 19.09], [1.831, 8.56, 20.759], [2.173, 0.848, 15.654], [3.556, 6.393, 18.998], [9.872, 3.592, 17.129], [0.922, 1.639, 14.034], [7.049, 6.809, 22.703], [4.999, 8.573, 12.09], [0.623, 1.8, 16.977], [0.427, 6.813, 21.243], [3.256, 2.792, 15.581], [1.799, -0.19, 22.713], [4.609, 3.415, 17.023], [0.657, 6.645, 19.137], [3.095, 5.06, 22.339], [8.33, 3.007, 18.396], [5.678, 3.312, 21.236], [5.794, -0.212, 19.028], [9.49, 6.813, 22.767], [4.246, 3.311, 22.764], [1.801, 6.813, 22.715], [6.011, 3.968, 15.081], [0.588, 3.417, 19.099], [8.338, 8.56, 22.334], [1.835, 5.064, 20.758], [-0.692, 1.562, 20.945], [4.554, 8.562, 20.946], [3.88, -0.024, 15.191], [8.34, 1.561, 22.335], [4.734, -0.33, 16.936], [9.216, 1.28, 14.25], [4.241, -0.189, 22.766], [1.739, 1.73, 18.68], [7.048, -0.187, 22.699], [9.488, -0.189, 22.763], [-0.596, -0.448, 17.267], [0.879, 4.861, 16.934], [7.051, 3.314, 22.712], [6.34, 6.854, 19.015], [5.671, -0.188, 21.234], [7.082, 1.569, 20.751], [7.333, 8.733, 18.588], [-0.69, 5.063, 20.95], [9.492, 3.31, 22.765], [9.036, 8.344, 17.697], [0.425, -0.188, 21.241], [8.34, 5.059, 22.337], [8.616, 5.232, 17.269], [5.798, 5.076, 17.289], [5.674, 6.812, 21.233], [6.082, 8.559, 16.996], [1.986, 5.166, 18.622], [0.621, -0.033, 19.001], [8.304, 0.12, 18.503], [1.833, 1.558, 20.76], [7.242, 4.88, 18.626], [4.555, 1.562, 20.946], [6.949, 1.562, 18.653], [9.325, 3.049, 15.269], [7.835, 5.034, 15.002], [1.009, 9.807, 16.057], [3.571, 8.564, 17.342], [4.431, 3.695, 13.79], [2.029, 5.078, 15.084], [3.124, 3.352, 18.384], [9.71, 6.022, 14.32], [1.716, 8.302, 18.332]]}, "run_times": ["melt and quench of 2 cells with the learned potential PET-MAD, 64 runs (152 atoms): 1,968 to 5,319 s each on 4 vCPUs (AMD EPYC, Intel Xeon).", "r²SCAN relaxation, 122 runs (152 atoms): 125 to 1,780 s each on 16 vCPUs (AMD EPYC, Intel Xeon).", "HSE06 single point, 4 runs (152 atoms): 335 to 426 s each on 16 vCPUs (AMD EPYC)."]}